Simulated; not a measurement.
{"formula": "Sc5Mg4Ti", "space_group": "P4/mmm", "property": "magnetic ground state among collinear orders", "method": {"name": "r²SCAN", "program": "dft", "known_error": "On metals with no moment on V to Ni or in an f shell in our tests, it told rightly whether a magnet has a net moment or is an antiferromagnet in 4 of 7, gave moments to 7 of 18 that have no magnetic order, and made weak magnets' moments several times too large. Its competing phases and elements may have used any of our builds. Put on one zero, their energies agreed within 0.13 meV per atom in nine of ten, but about one magnetic run in fifty ended in another state."}, "values": {"magnetic_order": "none", "kind_of_order_is_decided_in_this_method": true, "net_moment_μB_per_formula_unit": 0.0}, "structure": {"cell": {"a": 3.223, "c": 22.011}, "sites": [["Sc", "1a", 0, 0, 0], ["Sc", "2g", 0, 0, 0.204], ["Sc", "2g", 0, 0, 0.4102], ["Mg", "2h", 0.5, 0.5, 0.102], ["Mg", "2h", 0.5, 0.5, 0.3053], ["Ti", "1d", 0.5, 0.5, 0.5]], "relaxed_in": "r²SCAN", "starting_structure": "a calculated one from the Alexandria database"}, "ground_state": {"method": "r²SCAN", "program": "dft", "energy_above_hull_meV_per_atom": 38}, "notes_on_the_results": {"notes": ["No lower state came from starting with parallel or opposed spins. The first, coarse run had moments, which died in the relaxation."]}}